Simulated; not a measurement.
{"material": "amorphous Al₂Hf₂O₇ on SiGe", "family": "amorphous insulators on silicon, germanium and other cubic channels", "design": {"channel": "SiGe", "host": "Al", "guest": "Hf", "share": 0.5, "nitrogen": 0}, "what": "band alignment of amorphous Al₂Hf₂O₇ and SiGe(001), as the mean of 10 stacks", "method": "A stack is periodic, with two abrupt interfaces on SiGe(001), and has no native oxide, interlayer, hydrogen or fixed charge. The insulator has just enough extra anions to take the electrons of the faces' cut bonds. The channel is an unstrained, ordered cell of eight atoms, and not a random alloy. The insulator was melted and quenched between the faces by the learned potential PET-MAD, with every mass set to 25 u, under restraints that keep the channel whole, its back bonds free of anions, the anions apart and the film unpolarised. Then r²SCAN relaxed it for up to about eight steps at one k-point, with the channel's inner planes held, and lined up the two sides by the potentials at their atoms. The insulator's edges are medians over 6 cells of the glass alone, which PET-MAD quenched and r²SCAN relaxed. They are from PBE0 with 1/ε∞ of exact exchange, in one snapshot of PET-MAD's zero-point and 300 K vibrations. The channel's edges are HSE06's at r²SCAN's lattice, with the valence edge raised as spin–orbit coupling raises r²SCAN's. The code is our DFT code, but for the channel's lattice and spin–orbit shift and the glass's ε∞, which are VASP's. The optical permittivity is from r²SCAN in VASP.", "check_against_measurements": {"summary": "This method failed its check, against internal photoemission from one group on 12 channels and photoemission from seven groups on silicon. Between channels, a change in the insulator's conduction edge over the channel's valence edge was 0.68 eV off (root mean square), where 0.5 was allowed and predicting no change gives 0.70. A change of insulator was 0.69 eV off for electrons, against 0.64, and 0.87 for holes, against 0.92. Without silica, both were about twice as far off as predicting no change. Against internal photoemission, the conduction edges of insulators other than silica lay 0.5 eV too low on silicon, on average, and 0.5 eV too high on germanium. Barriers for holes were 0.7 eV too high on average, and Al₂O₃'s and HfO₂'s on silicon 0.9 to 2.3 eV too high. Nine of the alloy channels weren't compared, SiGe among them. The channel's gap, which the barrier for electrons subtracts, is unchecked, as are the density, the permittivity and the bonds.", "properties": {}}, "caveats": ["The potential feels no long-range field, and it sets where the ions near the interface end up, and so the interface's dipole. Melting eight pairs again in r²SCAN moved their mean barriers by up to 0.7 eV, and the standard errors leave that out.", "A stack has a gap if r²SCAN gives it over 0.3 eV at its one k-point. The others are averaged in, and the mean is unsound if they are the majority.", "By our own rule, a cell is partly crystallised if its cations' strongest Bragg peak is over half a perfect crystal's. Glassy ones have 0.15 to 0.4 of it, and some lie between.", "The hybrid's gaps of these glasses can miss those of real films by about 2 eV either way. Silica's is 9.9 eV against a measured 8.9 (Afanas'ev and Stesmans, 2000)."], "percent_of_stacks_with_a_gap": 90.0, "channel_gap_ev": 0.881, "values": {"electron_barrier_ev": 2.212, "hole_barrier_ev": 3.549, "insulator_gap_ev": 6.642, "density_g_cm3": 6.537, "optical_permittivity": 3.517}, "standard_errors_of_sampling": {"electron_barrier_ev": 0.101, "hole_barrier_ev": 0.106, "insulator_gap_ev": 0.091, "density_g_cm3": 0.043, "optical_permittivity": 0.029}, "standard_deviation_between_stacks_ev": 0.289, "with_the_glass_edges_from": {"r2scan": {"electron_barrier_ev": 1.559, "hole_barrier_ev": 2.301}, "hse06": {"electron_barrier_ev": 1.867, "hole_barrier_ev": 3.068}, "dielectric_dependent_pbe0_at_rest": {"electron_barrier_ev": 2.317, "hole_barrier_ev": 3.679}}, "partly_crystallised_but_counted_with_the_rest": {"stacks": "0 of 10", "cells_of_the_glass": "0 of 6"}, "definitions": "The barrier for holes is the channel's valence edge less the insulator's, and that for electrons is the insulator's conduction edge less the channel's. By our own rule, the glass's valence edge passes over one filled level for every 20 anions, which in oxides usually puts it 0.2 to 0.7 eV under the highest, and with nitrogen can put it further. Its conduction edge passes over up to as many empty levels that are spread over fewer than ten atoms.", "run_times": ["r²SCAN and HSE06 on the channel's crystal in our DFT code (8 atoms): 40 s on 16 vCPUs (AMD EPYC).", "melt, quench and vibrations of the glass with PET-MAD, 6 runs (110 atoms): 1,183 to 3,055 s each on 4 vCPUs (AMD EPYC, Intel Xeon).", "r²SCAN relaxation of the glass in our DFT code, 6 runs (110 atoms): 103 to 421 s each on 16 vCPUs (AMD EPYC, Intel Xeon).", "levels of the glass in our DFT code, once with HSE06 and twice with dielectric-dependent PBE0, 6 runs (110 atoms): 289 to 497 s each on 16 vCPUs (AMD EPYC).", "melt and quench of the insulator on the channel with PET-MAD, 10 runs (236 atoms): 584 to 1,478 s each on 16 vCPUs (AMD EPYC, Intel Xeon).", "r²SCAN relaxation of the stack in our DFT code, 10 runs (236 atoms): 184 to 511 s each on 16 vCPUs (AMD EPYC, Intel Xeon)."]}